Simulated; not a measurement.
{"formula": "Fr3NbTeS3", "space_group": "R3m", "property": "electric field gradients and quadrupole couplings", "method": {"name": "r²SCAN+rVV10", "program": "dft", "known_error": "In our tests on 74 crystals, 83 quadrupole couplings of various elements lay typically 10% from the measured ones, and within 25% four times in five, though small ones can be far off."}, "notes": ["The gradients are for atoms at rest. Vzz is the tensor's principal value of largest size. A coupling is the size of eQVzz/h, for the isotope's tabulated quadrupole moment Q (Stone, IAEA, INDC(NDS)-0833, 2021).", "Spin–orbit coupling is left out, which can move the gradients at and beside Te. In our tests it moved some heavy elements' by next to nothing, and Bi's in Bi₂Se₃ by over half.", "We haven't compared a gradient at Fr with measurement, so the known error doesn't cover it.", "The remaining notes are on the crystal's structure and ground state.", "Nearly all the compounds of Fr from which the hull is built are copies of like elements' compounds, so a missing competing phase is likelier than usual.", "The gap in r²SCAN+rVV10 is typically 20 to 30% too narrow, by our tests.", "With spin–orbit coupling a gap in r²SCAN+rVV10 is usually too narrow, so it needn't be nearer the real one than the gap without."], "structure": {"cell": {"a": 11.124, "c": 8.878}, "sites": [["Fr", "9b", 0.1402, 0.8598, 0], ["Nb", "3a", 0, 0, 0.6139], ["Te", "3a", 0, 0, 0.3116], ["S", "9b", 0.2228, 0.7772, 0.3682]], "relaxed_in": "r²SCAN+rVV10", "starting_structure": "a guess, made by putting other elements into another crystal's structure, with its cell estimated from like compounds, by learned potentials and a fit to DFT's volumes"}, "values": {"sites": {"Fr": {"Vzz_1e21_V_per_m2": -20.6, "asymmetry": 0.09}, "Nb": {"Vzz_1e21_V_per_m2": 2.7, "asymmetry": 0.0, "Vzz_axis": "along c", "isotope": "93Nb", "quadrupole_coupling_size_MHz": 20.9, "highest_NQR_line_MHz": 3.48}, "Te": {"Vzz_1e21_V_per_m2": 12.3, "asymmetry": 0.0}, "S": {"Vzz_1e21_V_per_m2": 2.03, "asymmetry": 0.07, "isotope": "33S", "quadrupole_coupling_size_MHz": 3.41, "highest_NQR_line_MHz": 1.71}}}, "ground_state": {"method": "r²SCAN+rVV10", "program": "dft", "energy_above_hull_meV_per_atom": 45, "magnetic_order": "none"}, "notes_on_the_results": {"notes": ["By Löwdin's projections, Nb's d orbitals hold 3.87 electrons, and dxy + dx²−y² − (dxz + dyz)/2 − dz² is +0.02, with z along the axis of Vzz. These counts move charge from anions to cations, so they compare only between sites with like neighbours, and to about 0.03 electron. A positive imbalance makes Vzz more positive, but uneven p orbitals, which aren't counted, often outweigh it."]}, "run_times": {"this_property": ["r²SCAN+rVV10 single point with electric field gradients (8 atoms, 175 k-points): 34 s on 4 vCPUs (Intel Xeon).", "r²SCAN+rVV10 single point (8 atoms, 175 k-points): 62 s on 4 vCPUs (Intel Xeon).", "Together these used 6.4 vCPU-minutes."]}}